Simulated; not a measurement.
{"defect": "one of the stack's own Si–Si bonds", "passivant": "NH", "place": "0.7 Å into the Si₀.₂₅Ge₀.₇₅ from interface 2, relaxed Si₀.₂₅Ge₀.₇₅(001) under SiO₂", "stack": "SiO₂ on relaxed Si₀.₂₅Ge₀.₇₅(001)", "series": ["the passivants of one bond (at Si2–Si7, one of the stack's own Si–Si bonds) in a stack of SiO₂ on relaxed Si₀.₂₅Ge₀.₇₅(001), by the passivant"], "model": "The clean cell has 212 atoms and is 11.2 × 11.2 Å in the plane. It repeats 18 Å of Si₀.₂₅Ge₀.₇₅ and 12 Å of amorphous SiO₂, with no vacuum. In the plane the Si₀.₂₅Ge₀.₇₅ has r²SCAN's lattice constant (a = 5.611 Å). The alloy is ordered, but its atoms that bond to the film's anions are all Si, and those that bear H are Ge. Its band edges are those of a 16-atom cell of another order, which in r²SCAN lay within 0.06 eV (about 10% of the gap) of the mean of six random 64-atom ones. The film is one small, fully bonded network of about 2.2 g/cm³, which stands in for the glass. The channel's atoms with one, two and three bonds to O number 5, 2 and 1 at interface 1, and 4, 3 and 2 at interface 2. The cell has the bonds of a model of SiO₂ on relaxed Si₀.₅Ge₀.₅(001). That is one of 48 networks that were annealed by switching bonds under a model of springs, with four H atoms on chosen sorts of site. The learned potential PET-MAD relaxed the lowest, and r²SCAN chose among eight for a low energy, a clean gap, a small field in the channel and a usual density. The cell was aged until 47 anneals and pushes with PET-MAD proposed nothing that r²SCAN put 0.01 eV lower. r²SCAN then relaxed its atoms and its period. A real interface has many local structures, and this is only one. The alloy's order has two planes of pure Ge and two of half Ge in turn, which a trend with depth will follow.", "method": "Plane-wave PAW DFT in our DFT code, with waves that fade out about a cutoff of 510 eV and end at 561, the one k-point (¼, ¼, ¼) and 0.01 eV of Gaussian smearing. The meta-GGA r²SCAN and the screened hybrid HSE06 each relaxed all the atoms, at a fixed lattice. The learned potential PET-MAD, which knows no charge, relaxed 44 starts of the bare defect and 56 with the passivant, and proposed their forms. Rough neutral single points, and then the relaxed states' orbitals, suggested which charges could be stable with the Fermi level between about -1.6 and 2.5 eV on HSE06's scale below. No charge past ±4 was tried, nor past ±2 in a cell that differs from the clean one only by an O atom or an added H. r²SCAN relaxed the likeliest forms, and any that were built by rule, with the charge +2, +1, 0, −1 or −2 when bare and 0, −1 or −2 with the passivant. In each charge that the bare defect or the passivated one held, it also relaxed any new form among the lowest two that another learned potential found from those forms and 32 or more distortions. For the bare and the passivated defect that search had two rounds, whose starts and forms are counted together, repeats included. The second had more and other distortions, and handed up to twice as many forms to r²SCAN. HSE06 relaxed the lowest of them, and further starts. Each charge's lowest state was then solved again with a free spin and a search for lower electronic states. A charge counts only if it stays at the defect, and its periodic images are removed by this study's own solution of Komsa and Pasquarello's model for layered dielectrics. The single points are only of the charges that HSE06 holds. So small a cell can't show a shallow level. A layer's band edges are calculated apart, in the same functional on a k-mesh, and lined up by the potential at its inner atoms. They are the bulk material's, and lack a thin layer's confinement, though a monolayer's are those of the lone sheet. A crystal's have r²SCAN's shift from spin–orbit coupling, which nothing else has, and a glass's lie in the tails of its bands. No energy has vibrations or temperature.", "known_errors": "Against 10 measured activation energies of H₂'s reaction with dangling bonds and of the H's loss, with zero-point terms, HSE06 was 0.35 eV off on average (16% of their size). That missed our marks, but beat predicting no change between like cases. The others' mean misses were: HISS 0.36 eV (17%), r²SCAN 0.39 eV (18%). At the Si and Ge of a channel, its barriers counted from H₂ in the gas were on average 0.33 eV too low (21%), and its energies to free an H atom 0.48 eV too high (18%). Some of the measured barriers count from H₂ dissolved in the oxide, which could move that first error by 0.1 eV (6%) either way. Those are all in Si, SiGe, SiC or SiO₂, and no other material's, passivant's or step's energy was checked. r²SCAN's anharmonic X–H stretches were on average 2.6% from 12 measured ones, some of them on free surfaces. That failed our check, as it did no better between like cases than predicting no change. Against 10 measured levels of dangling bonds at Si and SiC under SiO₂, HSE06 was 0.58 eV off on average (28% of the gap). That failed our check, as it did no better between like cases than predicting no change. On Si its +1/0 levels were on average 0.31 eV too low (28%), and its 0/−1 levels 0.13 eV too high (12%). On SiC those of a C adatom over a second-layer C, which may not be the measured centre, were 2.01 eV too high (62%). Against 46 measured levels of main-group defects in bulk crystals, placed in the middle of such stacks' channels, HSE06 gave a value for 43, and was 0.13 eV off on average (7% of the gap). That missed our marks, but beat predicting no change between like cases. Against 24 measured levels of transition metals placed likewise, HSE06 was 0.18 eV off on average (13% of the gap). That passed our check. Against 9 measured levels in insulators, which are less surely assigned, HSE06 gave a value for 7, and was 0.54 eV off on average (8% of the insulator's calculated gap), mostly too low. That missed our marks, but beat predicting no change between like cases. Against 36 measured valence offsets at insulators, HSE06 was 0.73 eV off on average (36% of their size), mostly too low. That missed our marks, but beat predicting no change between like cases. HSE06's isotropic hyperfine couplings were a median of 22% from 9 measured ones. That missed our marks, but beat predicting no change between like cases. This stack's HSE06 barrier for electrons from Si₀.₂₅Ge₀.₇₅ into amorphous SiO₂, as a mean over its interfaces, is 0.81 eV (26%) under one laboratory's measurement. A 4×4 k-mesh moved r²SCAN's formation energies of seven defects by up to 0.03 eV (about 1%) in a stack on Si that is 12 Å wide, and a Si vacancy's by 0.18 eV (about 5%) in one of 11 Å. The search for forms had one round unless the method says two, and it can miss a lower one, above all in a glass. After one round, a harder search put some charge over 0.1 eV lower in r²SCAN in 18 of 70 random defects, by 0.55 eV on average (19% of those formation energies) and up to 1.3. After two, a third round did so in 8 of 50 others, by 0.47 eV on average (23% of those formation energies) and up to 1.0. A state with fewer than two unpaired electrons had our DFT code's light search for lower electronic states, and its standard one lowered none of 180 such states. In 139 defects, VASP's r²SCAN levels on the same structures differed by 0.02 eV on average (0.8% of the first layer's HSE06 gap). In 73 cases drawn at random, a wider search from another seed found a passivated form over 0.1 eV lower in r²SCAN for 21, by up to 3.44 eV (74% of its binding energy). In 69 cases, VASP's r²SCAN binding energy on the same structures differed by 0.03 eV on average (0.5%).", "notes": ["In each charge the search preferred forms in which each group stays whole. One with other bonds can be lower.", "Bare: Other charges were tried only in r²SCAN, which gave none that HSE06 took up. This cell can't show a shallow level.", "With the passivant: In HSE06's charge −1 and −2 the defect's rebonding has left Ge23 short of a bond, about 4 Å away and 3.2 Å into the Si₀.₂₅Ge₀.₇₅ from interface 2, relaxed Si₀.₂₅Ge₀.₇₅(001) under SiO₂. A carrier on such an atom counts as staying at the defect, but the place given and the model of the images don't follow it there. ", "With the passivant: At a level outside the gap of Si₀.₂₅Ge₀.₇₅, one of the two charges would in time give its carrier to those bands. It stays at the defect here, since this thin cell's gap is wider or its own atoms hold it."], "conventions": "Edges, levels and orbitals count from each functional's own valence edge of Si₀.₂₅Ge₀.₇₅, where that layer comes nearest to the bare defect. A built-in field makes that edge vary with depth, which moves any energy that changes the charge. A binding energy is what it takes to remove the passivant, and a reaction energy is negative where passivation gives energy off. An energy at an edge or at mid-gap has the Fermi level there in Si₀.₂₅Ge₀.₇₅, and each defect in its lowest held charge. Atoms keep their numbers in the clean stack, added ones follow those, and z runs across the layers. Each near atom is at its periodic image nearest the defect, so a bond may cross the cell's edge. An IAO charge is an atom's charge in our DFT code's intrinsic atomic orbitals.", "band_edges_eV": {"HSE06": {"Si₀.₂₅Ge₀.₇₅": {"valence": 0.0, "conduction": 0.83}, "amorphous SiO₂": {"valence": -4.38, "conduction": 3.09}}, "HISS": {"Si₀.₂₅Ge₀.₇₅": {"valence": 0.0, "conduction": 1.11}, "amorphous SiO₂": {"valence": -4.92, "conduction": 3.62}}, "TASK": {"Si₀.₂₅Ge₀.₇₅": {"valence": 0.0, "conduction": 0.82}, "amorphous SiO₂": {"valence": -4.14, "conduction": 4.36}}, "r²SCAN": {"Si₀.₂₅Ge₀.₇₅": {"valence": 0.0, "conduction": 0.48}, "amorphous SiO₂": {"valence": -3.74, "conduction": 2.62}}, "G₀W₀ from HSE06, in the bulk crystal, on HSE06's scale, with no like correction to the defect's levels": {"known_error": "G₀W₀'s edges aren't shown to be better than the hybrids'. It has no vertex terms or vibrations, its gap of Si is 1.41 eV, or 26% over the 1.12 measured at room temperature, and a start from r²SCAN made seven crystals' gaps 6 to 15% narrower.", "Si₀.₂₅Ge₀.₇₅": {"valence": -0.53, "conduction": 0.48}}}, "binding_energy_eV": {"against a free NH radical": {"with both in charge 0": {"HSE06": 4.71, "HISS": 4.81, "r²SCAN": 4.85}, "at the valence edge": {"HSE06": 4.71, "HISS": 4.81, "r²SCAN": 4.85}, "at mid-gap": {"HSE06": 4.71, "HISS": 4.81, "r²SCAN": 4.85}, "at the conduction edge": {"HSE06": 4.71, "HISS": 4.81, "r²SCAN": 4.85}}}, "reaction_energy_at_mid-gap_eV": {"exchanging atoms with N₂ molecules and H₂ molecules": {"HSE06": -1.24, "HISS": -1.5, "r²SCAN": -1.39}, "from NH₃, giving off H₂": {"HSE06": -0.13, "HISS": -0.28, "r²SCAN": -0.4}}, "effect on the gap of Si₀.₂₅Ge₀.₇₅": {"bare, it is neutral across the gap; with the passivant, it is neutral across the gap": ["HSE06", "HISS", "TASK", "r²SCAN"]}, "lowest_held_charges_as_the_Fermi_level_rises_through_that_gap": {"bare": {"HSE06": ["0"], "HISS": ["0"], "TASK": ["0"], "r²SCAN": ["0"]}, "passivated": {"HSE06": ["0"], "HISS": ["0"], "TASK": ["0"], "r²SCAN": ["0"]}}, "charge_transition_levels_eV": {"bare": "No deep level was found.", "passivated": {"0/−1, which are never the lowest together in HSE06": {"HSE06": 2.28, "HISS": 2.64, "TASK": 2.33, "r²SCAN": 1.92}, "0/−2": {"HSE06": 1.6, "HISS": 1.96, "TASK": 1.64, "r²SCAN": 1.3}, "−1/−2, which are never the lowest together in HSE06": {"HSE06": 0.93, "HISS": 1.28, "TASK": 0.96, "r²SCAN": 0.69}}}, "agreement_of_the_functionals": {"spread_of_the_binding_energy_at_mid-gap": "0.14 eV, or 3% of HSE06's binding energy", "all_give_the_reaction_with_the_elements_one_sign": true}, "bare_at_mid-gap_in_HSE06": [{"charge": "0", "net_spin_moment_mu_B": 0, "atoms": [{"atom": "Si2", "bonds_angstrom": {"O168": 1.655, "Ge13": 2.406, "Ge12": 2.426, "Si7": 2.442}, "bond_angles_degrees": [102.5, 109.6, 109.8, 109.8, 111.5, 113.0], "iao_charge": 0.57, "iao_charge_in_the_clean_stack": 0.57}, {"atom": "Si7", "bonds_angstrom": {"O180": 1.681, "Si15": 2.359, "Ge16": 2.366, "Si2": 2.442}, "bond_angles_degrees": [100.2, 104.7, 106.1, 107.3, 111.5, 126.6], "iao_charge": 0.5, "iao_charge_in_the_clean_stack": 0.5}], "distances_across_the_defect_angstrom": {"Si2–Si7": 2.44}, "largest_move_of_a_host_atom_angstrom": {"within 5 Å": 0.0, "beyond": 0.01}, "included_correction_for_periodic_images_eV": 0.0}], "passivated_in_HSE06": [{"charge": "0", "net_spin_moment_mu_B": 0, "atoms": [{"atom": "N213", "bonds_angstrom": {"H214": 1.019, "Si2": 1.716, "Si7": 1.72}, "bond_angles_degrees": [108.5, 108.9, 142.7], "iao_charge": -1.02}, {"atom": "H214", "bonds_angstrom": {"N213": 1.019}, "iao_charge": 0.31}, {"atom": "Si2", "bonds_angstrom": {"O168": 1.653, "N213": 1.716, "Ge13": 2.398, "Ge12": 2.41}, "bond_angles_degrees": [95.0, 102.3, 110.7, 111.5, 113.4, 121.8], "iao_charge": 0.98, "iao_charge_in_the_clean_stack": 0.57}, {"atom": "Si7", "bonds_angstrom": {"O180": 1.67, "N213": 1.72, "Ge16": 2.336, "Si15": 2.359}, "bond_angles_degrees": [89.1, 102.6, 103.6, 106.0, 120.4, 136.2], "iao_charge": 0.93, "iao_charge_in_the_clean_stack": 0.5}], "distances_across_the_defect_angstrom": {"Si2–Si7": 3.26}, "new_bonds_angstrom": {"Si2–N213": 1.72, "Si7–N213": 1.72, "N213–H214": 1.02}, "broken_bonds_angstrom": {"Si2–Si7": 3.26}, "largest_move_of_a_host_atom_angstrom": {"within 5 Å": 0.44, "beyond": 0.08}, "included_correction_for_periodic_images_eV": 0.0, "near_atoms_angstrom": {"N213": [-0.01, 0.01, -0.02], "H214": [-0.56, 0.71, -0.51], "Si2": [-0.98, -1.39, 0.23], "Si7": [1.55, 0.66, 0.29], "O168": [-1.25, -1.91, -1.31], "O180": [2.34, 0.4, -1.16], "Si15": [0.53, 2.5, 1.36], "Si138": [-0.37, -1.47, -2.62], "Ge12": [-2.68, -0.24, 1.5], "O194": [-0.67, 0.08, -3.03], "O161": [1.21, -1.69, -2.38], "Ge20": [-1.15, 1.26, 2.8], "O111": [-0.1, 3.33, 0.08], "Si126": [2.58, -1.09, -1.8], "Ge13": [0.2, -3.05, 1.5], "Ge16": [2.92, -0.26, 1.95], "H109": [-2.77, 2.41, -0.39], "O157": [3.14, -2.08, -0.61], "Ge21": [1.52, -1.77, 3.16], "Ge3": [-3.82, 1.42, 0.1], "Si6": [4.21, -1.5, 0.5], "Si125": [-0.41, 0.93, -4.39], "O163": [5.15, -0.44, -0.3]}}, {"charge": "−1", "net_spin_moment_mu_B": 1, "atoms": [{"atom": "N213", "bonds_angstrom": {"H214": 1.015, "Si2": 1.727, "Si15": 1.768}, "bond_angles_degrees": [109.1, 112.7, 137.6], "iao_charge": -1.01}, {"atom": "H214", "bonds_angstrom": {"N213": 1.015}, "iao_charge": 0.31}, {"atom": "Si2", "bonds_angstrom": {"O168": 1.659, "N213": 1.727, "Ge12": 2.376, "Ge13": 2.485}, "bond_angles_degrees": [91.9, 102.0, 102.5, 110.5, 125.5, 126.4], "iao_charge": 0.98, "iao_charge_in_the_clean_stack": 0.57}, {"atom": "Si7", "bonds_angstrom": {"O180": 1.681, "Si15": 2.328, "Ge16": 2.336}, "bond_angles_degrees": [104.5, 109.0, 111.2], "iao_charge": 0.48, "iao_charge_in_the_clean_stack": 0.5}, {"atom": "Si15", "bonds_angstrom": {"O111": 1.645, "N213": 1.768, "Si7": 2.328, "Ge20": 2.482}, "bond_angles_degrees": [86.9, 92.9, 103.9, 107.0, 121.5, 129.9], "iao_charge": 0.89, "iao_charge_in_the_clean_stack": 0.6}, {"atom": "Ge23", "bonds_angstrom": {"Si32": 2.426, "Ge14": 2.45, "Ge29": 2.507}, "bond_angles_degrees": [94.9, 102.2, 102.4], "iao_charge": -0.23, "iao_charge_in_the_clean_stack": -0.1}], "distances_across_the_defect_angstrom": {"Si2–Si7": 4.08}, "new_bonds_angstrom": {"Si2–N213": 1.73, "Si15–N213": 1.77, "N213–H214": 1.02}, "broken_bonds_angstrom": {"Si2–Si7": 4.08, "Si15–Ge23": 3.0}, "largest_move_of_a_host_atom_angstrom": {"within 5 Å": 1.35, "beyond": 0.13}, "hirshfeld_spins": {"Si7": 0.51, "Si15": 0.09}, "hyperfine_couplings_MHz": [{"atom": "Si7", "isotope": "Si-29", "isotropic": -430.5, "principal_values": [-551.5, -372.3, -367.6]}, {"atom": "Si15", "isotope": "Si-29", "isotropic": -117.4, "principal_values": [-140.0, -107.0, -105.2]}, {"atom": "O180", "isotope": "O-17", "isotropic": -39.1, "principal_values": [-51.9, -33.1, -32.5]}, {"atom": "Ge21", "isotope": "Ge-73", "isotropic": -13.3, "principal_values": [-17.8, -11.3, -10.9]}], "localised_orbitals": [{"eV": -0.12, "spin": "up", "filling": 1.0, "share_on_the_near_atoms": 0.57, "largest_shares": {"Si7": 0.27, "Si15": 0.08, "N213": 0.06, "Ge23": 0.05}}], "included_correction_for_periodic_images_eV": -0.02}, {"charge": "−2", "net_spin_moment_mu_B": 0, "atoms": [{"atom": "N213", "bonds_angstrom": {"H214": 1.014, "Si2": 1.713, "Si15": 1.766}, "bond_angles_degrees": [107.1, 113.4, 136.8], "iao_charge": -1.01}, {"atom": "H214", "bonds_angstrom": {"N213": 1.014}, "iao_charge": 0.3}, {"atom": "Si2", "bonds_angstrom": {"O168": 1.666, "N213": 1.713, "Ge12": 2.38, "Ge13": 2.492}, "bond_angles_degrees": [91.6, 101.8, 102.3, 109.9, 126.0, 127.4], "iao_charge": 0.98, "iao_charge_in_the_clean_stack": 0.57}, {"atom": "Si7", "bonds_angstrom": {"O180": 1.746, "Si15": 2.354, "Ge16": 2.374}, "bond_angles_degrees": [92.6, 101.6, 102.1], "iao_charge": 0.2, "iao_charge_in_the_clean_stack": 0.5}, {"atom": "Si15", "bonds_angstrom": {"O111": 1.669, "N213": 1.766, "Si7": 2.354, "Ge20": 2.505}, "bond_angles_degrees": [92.4, 96.6, 102.8, 105.8, 113.7, 136.3], "iao_charge": 0.85, "iao_charge_in_the_clean_stack": 0.6}, {"atom": "Ge23", "bonds_angstrom": {"Si32": 2.424, "Ge14": 2.451, "Ge29": 2.506}, "bond_angles_degrees": [94.6, 101.9, 102.7], "iao_charge": -0.21, "iao_charge_in_the_clean_stack": -0.1}], "distances_across_the_defect_angstrom": {"Si2–Si7": 4.37}, "new_bonds_angstrom": {"Si2–N213": 1.71, "Si15–N213": 1.77, "N213–H214": 1.01}, "broken_bonds_angstrom": {"Si2–Si7": 4.37, "Si15–Ge23": 3.03}, "largest_move_of_a_host_atom_angstrom": {"within 5 Å": 1.64, "beyond": 0.13}, "localised_orbitals": [{"eV": 0.58, "spin": "both", "filling": 1.0, "share_on_the_near_atoms": 0.71, "largest_shares": {"Si7": 0.36, "Si15": 0.1}}], "included_correction_for_periodic_images_eV": 0.03}], "hydrogen's_vibrations_in_r²SCAN": {"charge": "0", "stretches_with_only_that_bond's_atoms_moving_per_cm": [{"bond": "N213–H214", "length_angstrom": 1.021, "with_H": {"harmonic": 3419, "anharmonic_fundamental": 3265}, "with_D": {"harmonic": 2499, "anharmonic_fundamental": 2416}}]}, "higher_forms_with_the_passivant": {"charge 0": {"r²SCAN": [{"eV_higher": 0.5, "net_spin_moment_mu_B": 0, "new_bonds_angstrom": {"Si2–N213": 1.71, "Si7–N213": 1.71, "N213–H214": 1.02}, "broken_bonds_angstrom": {"Si2–Si7": 3.36}}]}}, "run_times": ["r²SCAN relaxation in our DFT code, 8 runs (212 atoms): 55 to 650 s each on 16 vCPUs (AMD EPYC, AMD EPYC 9755, Intel Xeon, Intel Xeon 6975P-C).", "search of the defect's forms with the learned potential PET-MAD, 4 runs (212 to 214 atoms): 155 to 269 s each on 16 vCPUs (AMD EPYC, Intel Xeon).", "r²SCAN single point with a search for lower states in our DFT code, 2 runs (212 atoms): 140 to 406 s each on 16 vCPUs (AMD EPYC, Intel Xeon).", "r²SCAN rough single points on the proposed forms in our DFT code, 8 runs (212 to 214 atoms): 34 to 147 s each on 16 vCPUs (AMD EPYC, AMD EPYC 9755, Intel Xeon).", "relaxations with a learned potential, and not DFT, 8 runs (212 to 214 atoms): 5 to 15 s each on one shared H100.", "HSE06 relaxation in our DFT code, 2 runs (212 atoms): 303 to 328 s each on 16 vCPUs (AMD EPYC).", "HSE06 single point with a search for lower states in our DFT code (212 atoms): 38 s on one H200.", "HSE06 single point with a search for lower states in our DFT code (212 atoms): 576 s on 32 vCPUs (AMD EPYC).", "HISS single point with a search for lower states in our DFT code (212 atoms): 1,431 s on 32 vCPUs (Intel Xeon).", "HISS single point with a search for lower states in our DFT code, 4 runs (212 to 214 atoms): 54 to 65 s each on one H100.", "TASK single point with a search for lower states in our DFT code, 2 runs (212 atoms): 139 to 253 s each on 16 vCPUs (AMD EPYC, Intel Xeon 6975P-C).", "r²SCAN relaxation in our DFT code, 16 runs (214 atoms): 13 to 30 s each on one H100.", "r²SCAN single point with a search for lower states in our DFT code, 3 runs (214 atoms): 15 to 18 s each on one H100.", "HSE06 relaxation in our DFT code, 3 runs (214 atoms): 15 to 29 s each on one H100.", "HSE06 single point with a search for lower states in our DFT code, 3 runs (214 atoms): 41 to 55 s each on one H100.", "TASK single point with a search for lower states in our DFT code, 3 runs (214 atoms): 13 to 17 s each on one H100.", "r²SCAN displacements of hydrogen in our DFT code (214 atoms): 541 s on 16 vCPUs (AMD EPYC 9755)."]}